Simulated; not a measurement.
{"formula": "LaSe2F", "space_group": "Pm", "property": "electric field gradients and quadrupole couplings", "method": {"name": "r²SCAN+rVV10", "program": "dft", "known_error": "In our tests on 74 crystals, 83 quadrupole couplings of various elements lay typically 10% from the measured ones, and within 25% four times in five, though small ones can be far off."}, "notes": ["The gradients are for atoms at rest. Vzz is the tensor's principal value of largest size. A coupling is the size of eQVzz/h, for the isotope's tabulated quadrupole moment Q (Stone, IAEA, INDC(NDS)-0833, 2021). A site's number counts its element's sites in the structure's order."], "caution": "Some of these results are doubtful; see the notes after them.", "structure": {"cell": {"a": 6.462, "b": 4.273, "c": 7.392, "beta": 100.64}, "sites": [["La", "1a", 0, 0, 0], ["La", "1b", 0.2775, 0.5, 0.6537], ["Se", "1a", 0.352, 0, 0.3645], ["Se", "1a", 0.9955, 0, 0.4082], ["Se", "1b", 0.6612, 0.5, 1.001], ["Se", "1b", 0.7599, 0.5, 0.7047], ["F", "1a", 0.2635, 0, 0.8008], ["F", "1b", 0.1669, 0.5, 0.9832]], "relaxed_in": "r²SCAN+rVV10", "starting_structure": "a calculated one from the Alexandria database"}, "values": {"sites": {"La1": {"Vzz_1e21_V_per_m2": 14.6, "asymmetry": 0.15, "Vzz_axis": "at 79° to its shortest bond (to F)", "isotope": "139La", "quadrupole_coupling_size_MHz": 72.6, "highest_NQR_line_MHz": 15.5}, "La2": {"Vzz_1e21_V_per_m2": -10.1, "asymmetry": 0.88, "Vzz_axis": "along b", "isotope": "139La", "quadrupole_coupling_size_MHz": 50.1, "highest_NQR_line_MHz": 9.83}, "Se1": {"Vzz_1e21_V_per_m2": 58.2, "asymmetry": 0.08}, "Se2": {"Vzz_1e21_V_per_m2": 55.7, "asymmetry": 0.01}, "Se3": {"Vzz_1e21_V_per_m2": 59.8, "asymmetry": 0.05}, "Se4": {"Vzz_1e21_V_per_m2": 54.3, "asymmetry": 0.09}, "F1": {"Vzz_1e21_V_per_m2": -2.99, "asymmetry": 0.14}, "F2": {"Vzz_1e21_V_per_m2": -3.23, "asymmetry": 0.06}}}, "ground_state": {"method": "r²SCAN+rVV10", "program": "dft", "energy_above_hull_meV_per_atom": 114, "magnetic_order": "none"}, "notes_on_the_results": {"notes": ["Where the asymmetry is near 1, Vzz's sign and axis say little.", "The remaining notes are on the crystal's structure and ground state.", "At its size, the gap in r²SCAN+rVV10 is typically 20 to 40% too narrow, by our tests, and can be under half the real one."]}, "run_times": {"this_property": ["r²SCAN+rVV10 single point with electric field gradients (8 atoms, 180 k-points): 31 s on 4 vCPUs (AMD EPYC)."]}}